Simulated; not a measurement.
{"formula": "Sc2Mg3Co2", "space_group": "Cmmm", "property": "orbital make-up of the electronic states", "method": {"name": "r²SCAN, with Löwdin's projections of the states", "program": "our DFT code", "known_error": "In our tests on 61 crystals, our DFT code and VASP agreed within 0.05 eV on a centre and 1 point on a share nine times in ten, but another choice of orbitals often changes a share by 10 to 60% of itself, and typically moves a centre by 0.1 eV, or by 0.3 for an early metal's d and 0.7 for a metal's p."}, "notes": ["Our DFT code projects the states on free atoms' orbitals, made orthogonal by Löwdin's method, and our own script averages over energy, so counts and shares are approximate.", "A shell's centre is the mean energy of the middle 80% of its filled states, over all its element's atoms, and its marks are the means around their 10% and 90% points. Its count includes its share of the bonds, so a formally empty shell has one too.", "Energies are from the Fermi level, and states are counted down to −12 eV, or −17 for Sc 3d. A shell may have gaps between its marks, so its centre is a mean and needn't be a level. Weight in a distant band can pull a mark far out, and the centre too.", "Densities of states are of both spins, and are converged to about 5%, except beside narrow peaks and in dips. Those at the Fermi level are averaged over about 0.1 eV, so beside a steep edge they take in its tail.", "The d shell of Sc is wide enough to take in part of the neighbours' states, so its weight in the filled states and at the Fermi level can be too high.", "The remaining notes are on the crystal's structure and ground state.", "r²SCAN puts the magnetic metals Cr, Fe and Co too low in energy beside many of their compounds, so one that has been made can seem unstable, most of all where that element is among its competing phases.", "r²SCAN can give a metal moments that are too large, or that the real one lacks, and can choose the wrong order."], "caution": "Some of these results are doubtful; see the notes after them.", "values": {"filled_shells": {"Sc 3d": {"electrons_per_atom": 2.0, "centre_eV": -1.76, "lower_mark_eV": -3.5, "upper_mark_eV": -0.4}, "Co 3d": {"electrons_per_atom": 7.9, "centre_eV": -2.12, "lower_mark_eV": -3.4, "upper_mark_eV": -0.8}}, "states_at_the_fermi_level_per_eV_per_atom": 0.41, "mean_states_per_eV_per_atom_in_ranges_from_the_fermi_level": {"−1.5 to 0 eV": 0.8, "−0.3 to 0 eV": 0.48, "0 to 0.3 eV": 0.44, "0 to 1.5 eV": 0.68}, "shares_at_the_fermi_level_percent": {"Sc 3d": 35, "Co 3d": 22, "the rest": 43}, "states_at_the_fermi_level_per_eV_per_atom_of_its_element": {"Sc 3d": 0.51, "Co 3d": 0.32}}, "structure": {"cell": {"a": 3.662, "b": 21.476, "c": 3.447}, "sites": [["Sc", "4i", 0, 0.179, 0], ["Mg", "2a", 0, 0, 0], ["Mg", "4j", 0, 0.415, 0.5], ["Co", "4j", 0, 0.2841, 0.5]], "relaxed_in": "r²SCAN", "starting_structure": "a guess, made by putting other elements into a structure that a learned potential had relaxed, and scaling its cell"}, "ground_state": {"method": "r²SCAN", "program": "our DFT code", "energy_above_hull_meV_per_atom": 52, "magnetic_order": "antiferromagnetic", "kind_of_order_is_decided_in_this_method": false}, "notes_on_the_results": {"notes": ["Within 1.5 eV of the Fermi level the density of states, per eV and atom and averaged over about 0.1 eV, is highest (1.11) at −1.00 eV. Within 1.5 eV of the Fermi level it is lowest (0.40) at −0.05 eV.", "The rest of the states lies in shells that aren't named, such as most elements' outer s, or in no orbital, as between the atoms. At the Fermi level it is so large that the named shells are a poor description. Most metals' empty p shells aren't projected on, so their neighbours' counts and shares take in part of that weight.", "The remaining notes are on the crystal's structure and ground state.", "The magnetic order is undecided, since the lowest states are too close to rank with confidence."]}, "run_times": {"this_property": ["Our DFT code, r²SCAN single point with density of states (14 atoms, 300 k-points, 1,026-point k-mesh for the density of states, spin-polarised): 1.8 min on 16 vCPUs (AMD EPYC)."]}}